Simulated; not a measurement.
{"film": "amorphous In–Ga oxide (In:Ga = 2:1)", "defect": "one H in an oxygen vacancy", "method": "Plane-wave PAW DFT in VASP 6.6.1, with the potentials In_d, Ga_d_GW, Zn, O and H, at 450 eV, in a periodic amorphous cell of about 72 metal atoms, made self-consistent at the one k-point (¼, ¼, ¼). Each run begins with a rough one in PBEsol, which in a charged cell gives a BRMIX warning, as it starts from neutral atoms. Every run is a single point at a structure that r²SCAN relaxed in our DFT code, in a cell that a learned potential had quenched. A defect's structure is a minimum from a search about one site. It needn't be the lowest there, nor its charge the stable one. The cell has one defect for about 100 O, and a uniform background cancels any charge. Its O are matched to the perfect film's by the least movement, which also names any vacant site, and a distance from the defect is from the nearest of that site and its H. r²SCAN and LAK are meta-GGAs, and HSE06 is a screened hybrid. A shift is a core electron's binding energy, as XPS sees it, less its element's mean in the perfect cell. An initial-state shift has no hole, and is that of the depth of r²SCAN's 1s level, for the metals too. A shift with the hole comes from the cost in total energy of taking an electron from one atom's O 1s, In 3d, Ga 2p or Zn 2p shell and out of the cell, while the valence electrons relax, without spin, and the atoms and the other core electrons are held. That cost less the 1s level's depth is set against its mean over eight O, or two atoms of that metal, drawn at random from the perfect cell, and the difference is added to the initial-state shift. A defect's cell is aligned with the perfect one on the levels of the half of the atoms that lie furthest from the defect. The atoms described are any hydroxyl's O, the nearest metal to any H on metal and, where electrons are trapped, the nearby metal or pair of metals whose spheres gain most s electrons in r²SCAN. Beside an H, those must also match the metals that hold the electrons in our DFT code. If that leaves no O or no metal, the most changed one is added, which is that within 4 Å whose 1s level the defect moves most, up or down. In, Ga and Zn count as bonded to O within 2.65, 2.35 and 2.5 Å, and to H within 2.45, 2.2 and 2.25, and H to O within 1.3.", "film's_making": "The film is modelled by 8 cubic, periodic and stoichiometric cells of 180 atoms, with no surface and no hydrogen of their own. A learned potential cooled each from a melt, at 10 K/ps from 1,900 to 700 K, at no pressure. r²SCAN relaxed the cells to zero pressure, though a cube keeps a shear stress of about 1 GPa, and aged them: it put a vacancy (neutral, and +2) or a proton at each O, or a hydride beside each metal atom, relaxed, undid that and relaxed again, and kept any form that was over 0.04 eV lower with no O–O or metal–metal bond. A wider search can still find lower ones. A sputtered or ALD film isn't made so, and its structure may differ.", "known_errors": "An initial-state shift can have the wrong sign beside a defect: in our first 450 or so defects, r²SCAN's hole added 0.4 to 1.0 eV at a hydroxyl, and took 0.3 to 1.0 eV from a metal with trapped electrons, 0.2 ± 0.1 from a hydride's metal and 0.1 ± 0.2 from an O beside a vacancy. Beside a charged defect that was alone, with no free carriers, the shifts would be roughly 0.2 eV higher for each positive charge and lower for each negative one, which can be 100% of them, and that isn't added. The few drawn atoms leave the zero of the shifts with a hole unsure by about 0.04 eV, or 8% of a shift of 0.5 eV. In five defects' cells, a cutoff of 600 eV or four k-points moved r²SCAN's shifts by at most 0.01 eV, or 2% of their mean size. Between gases, such shifts were within about 5% of those of PySCF with all electrons, though each metal had only two or three gases. No larger cell was tried, and no second code has repeated a film.", "lab_check": "Against hydroxyls' measured O 1s shifts in eight crystalline hydroxides and oxyhydroxides, r²SCAN's were 14% (0.16 eV) off on average, mostly too small, which passes our bar of 25%. LAK's and HSE06's were 12% off. In amorphous InGaZnO₄, ZnGa₂O₄ and ZnAl₂O₄, seven separations of O 1s from a metal's line, less the same in that metal's own oxide, were 92% (0.23 eV) off in r²SCAN, which misses that bar, though the sources themselves scatter by 0.1 to 0.3 eV. The shifts of metal–metal bonds in GaSe and InSe had the right sign and were 33% too small, but are too few for a test. No shift at a vacancy or a hydride was checked.", "series": "XPS shifts: single H atoms in oxygen vacancies in amorphous In–Ga oxide (In:Ga = 2:1)", "cell": {"name": "cell 4, site 85, from a later search", "atoms_with_no_defect": "In48 Ga24 O108", "side_Å": 13.19, "film's_density_g/cm³": 6.44}, "charge": "−1", "hydrogen_is": "H on metal", "metals_about_the_vacant_site_in_the_perfect_film": "In2Ga2", "atoms_within_4_Å_of_the_defect_or_described_below,_by_their_numbers_in_this_cell,_xyz_in_Å": "the vacant site: 1.45 -1.11 2.11; H 179: 0.00 0.00 0.00; Ga 70: 0.85 -0.22 -1.29; In 19: 0.05 -0.05 2.22; Ga 50: 0.54 -2.60 1.45; In 47: 2.81 -2.27 3.35; O 178: 3.72 -1.15 1.77; O 89: -1.36 -1.90 0.68; O 123: 1.62 1.46 1.09; Ga 60: 3.05 0.31 0.74; O 83: -1.98 1.36 -0.92; O 157: -0.30 -1.39 -2.16; In 7: -2.64 -0.56 -0.33; O 171: -1.36 1.47 1.85; O 130: 0.93 1.49 -2.08; O 152: 2.58 -0.70 -0.79; O 111: 2.03 -3.84 2.11; O 116: 1.16 -2.75 4.44; O 104: 3.07 -0.42 4.47; Ga 54: -1.39 2.70 0.45; O 87: 0.87 1.66 3.51; O 161: -0.67 -3.61 2.50; O 150: 0.72 -3.50 -0.16; In 29: 1.87 2.83 -0.61; O 98: -1.74 -0.99 3.46; In 36: -1.09 -3.21 -1.14; O 127: -0.25 3.54 -0.79; In 11: -1.16 2.15 -2.70; O 162: 4.04 1.46 2.19; Ga 62: 2.46 2.42 2.68; In 44: 1.62 0.98 5.32; In 8: 4.90 0.02 3.37; Ga 53: -2.23 -2.36 2.37", "about_this_form": ["A wider search in r²SCAN has since found a lower form at this site and charge.", "Its H is bonded as at charge +1, and metals nearby trap the two further electrons. Except in Ga-rich films with no In, such forms nearly always lie over their site's form at +1 in HSE06, even with the Fermi level at the conduction edge.", "The film doesn't go back once this defect is undone, so its changes include a lasting rearrangement."], "atoms": [{"line": "O 1s of atom 89", "is": "the most changed O within 4 Å", "neighbours_(and_how_many_O_each_metal_has)": "Ga at 1.95 Å (5 O), In at 2.11 Å (5 O), Ga at 2.17 Å (4 O), In at 2.26 Å (6 O)", "from_the_defect_Å": 2.43, "in_the_perfect_film": "Ga at 1.98 Å (5 O), In at 2.08 Å (5 O), In at 2.16 Å (6 O)", "moved_from_there_Å": 1.06, "initial-state_shift_in_r²SCAN_eV": -0.01, "of_which_the_change_from_the_perfect_film_eV": 0.46, "shift_with_the_hole_eV": {"r²SCAN": -0.19, "LAK": -0.23, "HSE06": -0.2}}, {"line": "Ga 2p of atom 70", "is": "the nearest metal to an H on metal", "neighbours": "O at 1.86, 1.86 and 1.88 Å; H at 1.56 Å; nearest metal Ga at 3.04 Å", "from_the_defect_Å": 1.56, "in_the_perfect_film": "O at 1.83, 1.84, 1.86 and 1.93 Å; nearest metal In at 3.03 Å", "moved_from_there_Å": 0.65, "initial-state_shift_in_r²SCAN_eV": -0.24, "of_which_the_change_from_the_perfect_film_eV": -0.3, "shift_with_the_hole_eV": {"r²SCAN": -0.35, "LAK": -0.41, "HSE06": -0.41}}, {"line": "In 3d of atom 19", "is": "a metal with a share of the trapped electrons", "neighbours": "O at 2.10, 2.29, 2.37 and 2.45 Å; H at 2.22 Å; nearest metal Ga at 2.71 Å", "from_the_defect_Å": 1.76, "in_the_perfect_film": "O at 2.06, 2.10, 2.12, 2.16, 2.23 and 2.37 Å; nearest metal Ga at 2.99 Å", "moved_from_there_Å": 0.36, "s_electrons_gained_in_r²SCAN": 0.14, "initial-state_shift_in_r²SCAN_eV": 0.48, "of_which_the_change_from_the_perfect_film_eV": 0.93, "shift_with_the_hole_eV": {"r²SCAN": -0.15, "LAK": -0.09, "HSE06": -0.17}}, {"line": "Ga 2p of atom 50", "is": "a metal with a share of the trapped electrons", "neighbours": "O at 1.86, 1.90, 2.04 and 2.17 Å; nearest metal In at 2.71 Å", "from_the_defect_Å": 1.86, "in_the_perfect_film": "O at 1.85, 1.88, 1.92, 1.98 and 2.06 Å; nearest metal In at 2.99 Å", "moved_from_there_Å": 0.14, "s_electrons_gained_in_r²SCAN": 0.1, "initial-state_shift_in_r²SCAN_eV": 0.07, "of_which_the_change_from_the_perfect_film_eV": 0.27, "shift_with_the_hole_eV": {"r²SCAN": -0.43, "LAK": -0.52, "HSE06": -0.48}}], "other_atoms_within_4_Å": {"columns": "the atom (and its neighbours), its distance from the defect in Å, its initial-state shift in r²SCAN, and the change in that from the perfect film, in eV", "rows": ["In 47 (5 O, was 6 O) 2.18 -0.06 0.10", "O 178 (In3Ga) 2.29 0.38 0.21", "O 123 (In2Ga2) 2.44 0.00 0.07", "Ga 60 (5 O) 2.54 0.26 0.09", "O 83 (In3Ga) 2.57 0.39 0.07", "O 157 (InGa2) 2.59 0.07 -0.07", "In 7 (5 O) 2.72 0.45 0.37", "O 171 (In2Ga) 2.72 -0.21 -0.09", "O 130 (In3Ga) 2.73 -0.12 0.00", "O 152 (InGa2) 2.79 -0.12 -0.24", "O 111 (In3Ga) 2.79 0.18 0.11", "O 116 (In3) 2.87 -0.69 -0.02", "O 104 (In3Ga) 2.95 0.22 0.09", "Ga 54 (5 O) 3.07 -0.32 0.11", "O 87 (In3Ga) 3.15 0.55 0.04", "O 161 (In2Ga2, was InGa2) 3.30 -0.15 -0.11", "O 150 (In2Ga) 3.38 -0.31 -0.06", "In 29 (6 O, was 5 O) 3.45 0.43 0.38", "O 98 (In2Ga) 3.46 -0.34 0.32", "In 36 (6 O, was 5 O) 3.57 -0.32 -0.08", "O 127 (In3Ga) 3.63 0.22 0.14", "In 11 (7 O) 3.64 0.40 0.12", "O 162 (In2Ga2) 3.65 0.37 -0.23", "Ga 62 (5 O) 3.72 0.45 -0.03", "In 44 (6 O) 3.83 -0.25 -0.04", "In 8 (5 O, was 6 O) 3.85 0.28 -0.26", "Ga 53 (5 O) 3.89 -0.17 -0.05"]}, "initial-state_shifts_in_r²SCAN_of_the_cell's_107_O": {"mean_change_from_the_perfect_film_of_the_17_within_4_Å_eV": 0.04, "greatest_eV": {"here": 0.65, "at_the_same_sites_in_the_perfect_film": 0.6}, "number_over_+0.8_eV": {"here": 0, "at_the_same_sites_in_the_perfect_film": 0}}, "rough_addition_to_the_shifts_beside_the_defect_if_it_were_alone,_with_no_background_or_free_carriers,_as_a_point_charge_in_the_film's_calculated_static_permittivity_eV": -0.17, "mean_seconds_for_one_hole_on_16_vCPUs,_with_the_last_two_starting_from_r²SCAN's_orbitals": {"the start in PBEsol": 270, "r²SCAN": 418, "LAK": 542, "HSE06": 2633}, "run_times": ["r²SCAN ground state, with core levels and field gradients, in VASP, 2 runs (180 atoms): 491 to 1,107 s each on 16 vCPUs (AMD EPYC, Intel Xeon).", "single points with a core hole in r²SCAN, then LAK, then HSE06, in VASP, 4 runs (180 atoms): 3,425 to 4,174 s each on 16 vCPUs (Intel Xeon).", "LAK ground state, with core levels and field gradients, in VASP (180 atoms): 899 s on 16 vCPUs (AMD EPYC).", "HSE06 ground state, with core levels and field gradients, in VASP (180 atoms): 2,798 s on 16 vCPUs (AMD EPYC)."]}